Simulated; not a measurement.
{"formula": "Rh3Ir7", "space_group": "C2/m", "property": "relaxed structure and formation energy", "method": {"name": "r²SCAN", "program": "our DFT code", "known_error": "On alloys and other crystals with few anions or none in our tests, it missed measured formation enthalpies by 0.05 eV per atom and volumes by 1.5% on average. Its competing phases and elements may have used any of our builds. Put on one zero, their energies agreed within 0.13 meV per atom in nine of ten, but about one magnetic run in fifty ended in another state."}, "notes": ["A learned potential took the relaxation's first steps, and DFT finished it. No distortion of lower symmetry was looked for, except any that an order of spins or orbitals brings, so the crystal may be unstable against one.", "The values with spin–orbit coupling rest on a further run, with no atom moved. All the others leave it out. In our tests on six compounds, our DFT code and VASP differed by 0.01 eV per atom on average in the coupling's effect on the formation energy.", "The hull is built from a list of measured and predicted phases of these elements, in the same method. Most of those were relaxed by a learned potential and then loosely by DFT, which in a few left the potential's cell as it was.", "In our tests the cohesive energies of 22 transition metals missed by 0.4 eV per atom on average, and a compound carries its elements' errors in proportion.", "The states at the Fermi level are averaged over about 0.1 eV.", "A label such as Rh1 counts that element's sites, in the structure's order.", "The formation energy is relative to fcc Rh and fcc Ir.", "Our list of phases has no other structure of this formula, so none was compared."], "structure": {"cell": {"a": 13.809, "b": 3.83, "c": 5.417, "beta": 101.25}, "sites": [["Rh", "2a", 0, 0, 0], ["Rh", "4i", 0.1988, 0, 0.5996], ["Ir", "2c", 0, 0, 0.5], ["Ir", "4i", 0.2004, 0, 0.0998], ["Ir", "4i", 0.399, 0, 0.1993], ["Ir", "4i", 0.4006, 0, 0.7008]], "relaxed_in": "r²SCAN", "before_relaxation": {"source": "a calculated one from the Alexandria database", "space_group": "C2/m", "cell": {"a": 13.941, "b": 3.855, "c": 5.473, "beta": 101.23}, "sites": [["Rh", "2a", 0, 0, 0], ["Rh", "4i", 0.1984, 0, 0.5992], ["Ir", "2c", 0, 0, 0.5], ["Ir", "4i", 0.2007, 0, 0.0999], ["Ir", "4i", 0.3989, 0, 0.199], ["Ir", "4i", 0.401, 0, 0.701]]}}, "values": {"formation_energy_eV_per_atom": -0.015, "energy_above_hull_meV_per_atom": 10, "cohesive_energy_eV_per_atom": 6.63, "band_gap_eV": 0.0, "states_at_fermi_level_per_eV_per_atom": 0.96, "unenhanced_sommerfeld_coefficient_mJ_per_K2_per_mol_of_atoms": 2.27, "density_g_per_cm3": 19.55, "volume_Å3_per_atom": 14.05, "magnetic_order": "none", "formation_energy_with_spin_orbit_eV_per_atom": -0.029, "band_gap_with_spin_orbit_eV": 0.0, "states_at_fermi_level_with_spin_orbit_per_eV_per_atom": 0.98, "dimensions_of_bonding": 3, "is_polar": false, "nearest_neighbours_Å": {"Ir–Ir": 2.69, "Rh–Ir": 2.69}, "neighbours": {"Rh1": "12 Ir (4 at 2.70 and 8 at 2.71 Å) [cuboctahedron]", "Rh2": "10 Ir (3 at 2.69, 6 at 2.71 and 1 at 2.73 Å) and 2 Rh at 2.72 Å [cuboctahedron]", "Ir1": "4 Rh (2 at 2.69 and 2 at 2.71 Å) and 8 Ir (4 at 2.70 and 4 at 2.72 Å) [cuboctahedron]", "Ir2": "7 Ir (1 at 2.69, 4 at 2.70 and 2 at 2.71 Å) and 5 Rh at 2.71 Å [cuboctahedron]", "Ir3": "8 Ir at 2.69 to 2.72 Å and 4 Rh (2 at 2.69 and 2 at 2.71 Å) [cuboctahedron]", "Ir4": "5 Rh (2 at 2.70, 2 at 2.71 and 1 at 2.73 Å) and 7 Ir (3 at 2.70 and 4 at 2.71 Å) [cuboctahedron]"}, "lowest_mixture_of_other_formulas": [{"formula": "RhIr2", "space_group": "Immm", "share_of_atoms": 0.85, "formation_energy_eV_per_atom": -0.027, "structure_is_from": "Alexandria"}, {"formula": "RhIr8", "space_group": "I4/mmm", "share_of_atoms": 0.15, "formation_energy_eV_per_atom": -0.012, "structure_is_from": "Alexandria"}], "energy_above_that_mixture_meV_per_atom": 10}, "notes_on_the_results": {"notes": ["The relaxed crystal is itself among the listed phases, one from Alexandria.", "No lower state came from starting with parallel or opposed spins."]}, "run_times": {"relaxation_and_ground_state": ["The learned potential PET-MAD, first guess at the structure, which DFT may not use (10 atoms): 15 s on 4 vCPUs (AMD EPYC).", "Our DFT code, r²SCAN single point, 3 runs (10 atoms): from 13 s (240 k-points, light settings) to 15 s (72 k-points, spin-polarised) on 4 vCPUs (AMD EPYC), summing to 42 s.", "Our DFT code, r²SCAN single point, 19 runs: from 8 s (10 atoms, 240 k-points, spin-polarised, light settings) to 32 s (20 atoms, 144 k-points, spin-polarised, light settings) on 16 vCPUs (AMD EPYC), summing to 4.2 min.", "Our DFT code, r²SCAN relaxation, 2 runs (10 atoms): 10 s (280 k-points, 5 steps) and 19 s (756 k-points, 4 steps) on 16 vCPUs (AMD EPYC).", "Our DFT code, r²SCAN single point with band energies (10 atoms, 360 k-points, bands at 431 k-points): 16 s on 16 vCPUs (AMD EPYC).", "Our DFT code, r²SCAN single point with density of states (10 atoms, 144 k-points, 1,152-point k-mesh for the density of states): 10 s on 16 vCPUs (AMD EPYC).", "Our DFT code, r²SCAN+SOC single point with density of states (10 atoms, 144 k-points, 1,152-point k-mesh for the density of states): 45 s on 16 vCPUs (AMD EPYC).", "Together these used 98 vCPU-minutes."]}}